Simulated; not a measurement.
{"material": "amorphous SiO₂/largely crystalline HfO₂ with an oxide layer of 50% Lu and 50% Tl", "family": "dipole layers between amorphous silica and largely crystalline hafnia", "design": {"dopant": "Tl", "codopant": "Lu", "share": 50}, "added_cations_1e14_per_cm2": {"Lu": 3.63, "Tl": 3.63}, "method": "Learned potentials made this structure. NEP89 quenched the two films, and PET-MAD relaxed them, and then, with every mass set to 25 u, melted the middle of the stack at 5000 K, held it at 3200 K for 4.5 ps, cooled it to 1400 K in 9 ps and then to 100 K, and relaxed it. r²SCAN at 500 eV (PAW, Γ point, dipole correction) then relaxed it for up to 12 steps, towards 0.12 eV/Å. Atoms tagged 0 stayed where the potentials put them, and those tagged 2 moved as one body. The undoped stacks' and crystalline oxides' values were calculated beforehand in the DFT code, with the same PAW files. A threshold shift is the vacuum step of a blank, which is the same stack with a layer of HfO₂, less this stack's.", "check_against_measurements": "This method missed its check: for six elements, differences between mean shifts were 0.32 V off, where 0.25 was allowed and predicting no change gives 0.44. That supports a large change's direction, and not its size. The other quantities are unchecked. No measured shift was compared for Lu. No measured shift was compared for Tl.", "limits": "There is no silicon channel, gate metal or fixed charge, and the layer was put at the interface by hand. The potentials have no explicit long-range electrostatics. PET-MAD's energies favour large dipoles more than r²SCAN's do, so it probably exaggerates differences between layers. The slab's free faces can set its gap. The melt's height is fixed by an assumed volume for each oxide, which the added thickness mostly repeats.", "note": "This is one small glass. Its step scatters from glass to glass by 0.6 to 1.2 V, depending on the layer, so only the mean of many is a prediction. A state's shares are as the DFT code divides it among the atoms, and another division would give other shares.", "zero_of_the_shifts": "The blank only adds HfO₂ to HfO₂, which should shift nothing, yet its vacuum step lies 0.26 ± 0.05 V from that of the stack with no layer, for an unknown cause. So the zero of these shifts is unsure by about that much, and those from the blank were mostly more negative than the measured ones.", "threshold_shift_of_all_cells_V": {"mean": -0.734, "standard_error": 0.084, "cells": 125, "mean_from_the_stack_with_no_layer": -0.454}, "r2SCAN": {"vacuum_step_hafnia_less_silica_eV": -1.461, "slab_gap_eV": 3.367, "highest_filled_state_shares": {"O": 0.69, "Si": 0.03, "Hf": 0.01, "Lu": 0.01, "Tl": 0.25}, "lowest_empty_state_shares": {"O": 0.41, "Si": 0.01, "Hf": 0.11, "Lu": 0.06, "Tl": 0.41}, "threshold_shift_V": 0.17, "largest_force_left_eV_per_angstrom": 0.09, "dopants": {"Lu": {"effective_coordination_number": 4.45, "oxygen_bond_angstrom": 2.16, "share_of_its_oxygens_on_Si": 0.56, "share_of_its_oxygens_on_Hf": 0.5}, "Tl": {"effective_coordination_number": 5.09, "oxygen_bond_angstrom": 2.743, "share_of_its_oxygens_on_Si": 0.73, "share_of_its_oxygens_on_Hf": 0.45}}, "Si_O_Si_bridges": 40, "oxygens_on_one_Si": 16, "O_O_bonds": 0}, "structure_from_the_learned_potentials": {"cell_angstrom": [10.5, 10.5, 29.0], "elements": "O Si O Si O O O Si Si Si Si O O O O O O O Si O O O O O O O O Si Si O O O Si Si Si Si O O O O O Si O Si Si O O Si O O O Si Si Si O O Si O O O O O O O O O O Si Si O O Si O O O Hf Hf O O O O Hf Hf O O Hf O O O Hf Hf O Hf O O O O O O Hf Hf Hf O Hf Hf O O O O O O O O O Hf Hf Hf O O O O Hf Hf O O O Hf O O Hf O Hf Hf O Hf O O O O Hf O O O O Lu Tl O O O Tl O O O Tl Lu O Lu Tl Lu O", "tags": "0001110010001000011100110010001011000011000011100001111111001111101111101221112211222212211111211122221112111111111222212222221111212121221222221111111111111111", "positions_angstrom": [[5.39, 8.342, 5.816], [2.246, 3.444, 5.9], [2.34, 6.485, 7.884], [9.885, 7.389, 13.902], [9.098, 5.252, 10.656], [3.861, 6.586, 15.296], [1.194, 2.421, 5.182], [0.856, 8.887, 6.398], [7.769, 4.518, 10.063], [4.861, 2.137, 6.514], [2.404, 6.354, 6.255], [0.125, 1.775, 7.507], [0.904, 0.203, 11.761], [1.341, 10.381, 5.961], [5.27, 7.155, 8.132], [6.27, 3.005, 6.526], [5.158, 4.375, 8.375], [3.323, 3.856, 10.118], [2.548, 3.83, 11.585], [5.834, 4.834, 15.34], [3.773, 2.955, 5.607], [7.704, 4.504, 8.41], [9.072, 0.377, 13.108], [3.158, 4.52, 12.895], [3.962, 6.274, 5.886], [1.108, 8.76, 7.996], [2.582, 8.022, 10.02], [6.443, 4.4, 7.379], [5.823, 9.786, 6.43], [7.312, 9.922, 5.841], [7.248, 0.481, 9.971], [1.628, 7.661, 5.66], [5.459, 6.366, 14.886], [6.788, 1.753, 10.849], [0.986, 2.712, 8.487], [5.941, 8.342, 8.987], [6.418, 5.698, 6.387], [5.719, 9.681, 8.058], [5.174, 8.454, 10.429], [3.279, 10.468, 10.65], [4.353, 1.982, 8.066], [0.433, 1.247, 6.004], [5.031, 0.62, 5.956], [8.786, 10.09, 6.394], [2.054, 0.987, 10.961], [7.508, 8.357, 9.458], [3.599, 8.561, 12.498], [1.553, 7.498, 8.898], [9.752, 8.802, 6.131], [9.444, 0.815, 5.542], [1.853, 4.984, 5.565], [1.916, 2.64, 16.631], [0.128, 5.118, 10.199], [3.601, 8.875, 10.968], [2.452, 2.233, 11.926], [2.074, 1.062, 17.034], [10.01, 9.984, 12.171], [5.403, 2.403, 10.301], [0.121, 3.906, 9.135], [8.699, 10.322, 8.009], [9.361, 9.588, 10.692], [6.61, 5.432, 10.704], [6.557, 1.313, 12.342], [0.428, 6.597, 9.603], [1.553, 1.68, 9.587], [2.088, 3.343, 7.499], [1.142, 4.631, 11.35], [8.285, 9.859, 9.512], [4.494, 3.156, 9.215], [7.843, 2.985, 10.612], [7.73, 10.156, 15.839], [5.295, 6.881, 6.53], [6.288, 0.744, 20.175], [7.852, 0.673, 23.814], [7.523, 9.423, 22.0], [4.974, 5.766, 19.645], [2.287, 10.213, 18.507], [8.587, 6.672, 17.787], [10.292, 0.678, 23.763], [4.995, 9.429, 21.804], [3.083, 6.514, 19.164], [1.961, 4.869, 18.714], [1.161, 4.173, 22.289], [2.6, 4.172, 23.816], [5.042, 7.677, 23.762], [8.997, 5.923, 23.389], [0.491, 6.223, 14.036], [7.851, 4.173, 23.818], [2.274, 2.423, 22.001], [10.237, 2.583, 19.644], [7.767, 8.319, 16.716], [7.502, 2.435, 15.965], [5.398, 3.03, 16.116], [1.91, 8.667, 16.861], [2.601, 0.672, 23.815], [0.936, 3.167, 17.903], [9.006, 1.026, 19.094], [0.347, 6.19, 18.956], [7.524, 2.424, 22.002], [3.746, 5.922, 23.39], [3.747, 9.421, 23.389], [6.411, 4.174, 22.29], [3.769, 0.638, 19.557], [9.024, 6.051, 19.666], [9.767, 9.642, 19.704], [2.273, 9.423, 22.001], [0.928, 0.685, 20.007], [3.683, 3.992, 19.413], [5.919, 7.595, 20.182], [8.92, 4.013, 19.471], [6.766, 9.418, 18.165], [6.126, 4.152, 20.169], [9.526, 9.204, 17.711], [5.199, 6.25, 17.768], [4.896, 2.384, 19.728], [1.16, 0.673, 22.29], [8.997, 2.423, 23.391], [10.292, 4.178, 23.759], [10.246, 2.43, 21.805], [1.8, 5.995, 16.877], [7.852, 7.673, 23.815], [1.161, 7.673, 22.287], [8.997, 9.423, 23.39], [2.601, 7.671, 23.813], [10.245, 9.432, 21.803], [10.245, 5.932, 21.804], [5.377, 9.487, 19.619], [10.498, 8.694, 13.071], [1.004, 8.726, 19.225], [3.517, 7.233, 17.232], [2.274, 5.921, 22.001], [0.296, 7.608, 17.416], [6.411, 7.673, 22.289], [5.225, 1.63, 14.856], [6.41, 0.672, 22.289], [8.847, 7.953, 20.197], [7.524, 5.922, 22.003], [10.292, 7.678, 23.76], [1.071, 4.031, 20.273], [3.746, 2.422, 23.391], [4.996, 2.429, 21.807], [5.041, 4.177, 23.762], [5.042, 0.674, 23.761], [4.995, 5.932, 21.805], [6.891, 7.123, 11.858], [5.608, 3.914, 12.775], [5.631, 6.493, 13.3], [1.236, 3.19, 15.286], [3.364, 3.431, 16.679], [9.03, 4.463, 15.915], [6.353, 7.504, 15.622], [8.503, 7.061, 13.149], [3.966, 8.982, 18.263], [3.335, 9.998, 14.265], [2.117, 5.142, 14.669], [9.616, 7.81, 15.528], [7.473, 0.936, 17.624], [0.027, 0.103, 15.277], [7.281, 1.032, 14.267], [5.718, 2.162, 17.922]]}, "structure_after_r2SCAN": {"cell_angstrom": [10.5, 10.5, 29.0], "elements": "O Si O Si O O O Si Si Si Si O O O O O O O Si O O O O O O O O Si Si O O O Si Si Si Si O O O O O Si O Si Si O O Si O O O Si Si Si O O Si O O O O O O O O O O Si Si O O Si O O O Hf Hf O O O O Hf Hf O O Hf O O O Hf Hf O Hf O O O O O O Hf Hf Hf O Hf Hf O O O O O O O O O Hf Hf Hf O O O O Hf Hf O O O Hf O O Hf O Hf Hf O Hf O O O O Hf O O O O Lu Tl O O O Tl O O O Tl Lu O Lu Tl Lu O", "tags": "0001110010001000011100110010001011000011000011100001111111001111101111101221112211222212211111211122221112111111111222212222221111212121221222221111111111111111", "positions_angstrom": [[5.39, 8.342, 5.816], [2.246, 3.444, 5.9], [2.34, 6.485, 7.884], [9.977, 7.62, 13.863], [9.096, 5.224, 10.667], [4.016, 6.934, 15.183], [1.194, 2.421, 5.182], [0.856, 8.887, 6.398], [7.756, 4.514, 10.06], [4.861, 2.137, 6.514], [2.404, 6.354, 6.255], [0.125, 1.775, 7.507], [0.916, 0.335, 11.664], [1.341, 10.381, 5.961], [5.27, 7.155, 8.132], [6.27, 3.005, 6.526], [5.158, 4.375, 8.375], [3.278, 3.924, 10.054], [2.587, 3.892, 11.556], [5.986, 5.193, 15.29], [3.773, 2.955, 5.607], [7.704, 4.504, 8.41], [9.11, 0.698, 12.982], [3.265, 4.645, 12.798], [3.962, 6.274, 5.886], [1.108, 8.76, 7.996], [2.584, 8.044, 10.005], [6.443, 4.4, 7.379], [5.823, 9.786, 6.43], [7.312, 9.922, 5.841], [7.176, 0.539, 9.89], [1.628, 7.661, 5.66], [5.604, 6.699, 14.767], [6.69, 1.754, 10.837], [0.986, 2.712, 8.487], [5.941, 8.342, 8.987], [6.418, 5.698, 6.387], [5.719, 9.681, 8.058], [5.169, 8.477, 10.42], [3.329, 10.495, 10.638], [4.353, 1.982, 8.066], [0.433, 1.247, 6.004], [5.031, 0.62, 5.956], [8.786, 10.09, 6.394], [2.136, 1.048, 10.925], [7.509, 8.388, 9.465], [3.523, 8.617, 12.502], [1.553, 7.498, 8.898], [9.752, 8.802, 6.131], [9.444, 0.815, 5.542], [1.853, 4.984, 5.565], [2.018, 3.027, 16.487], [0.134, 5.112, 10.21], [3.6, 8.888, 10.969], [2.544, 2.289, 11.899], [2.189, 1.454, 16.888], [10.005, 10.204, 12.113], [5.318, 2.452, 10.329], [0.121, 3.906, 9.135], [8.699, 10.322, 8.009], [9.3, 9.695, 10.7], [6.626, 5.488, 10.664], [6.426, 1.198, 12.286], [0.43, 6.594, 9.615], [1.643, 1.709, 9.544], [2.088, 3.343, 7.499], [1.137, 4.628, 11.374], [8.243, 9.922, 9.502], [4.45, 3.178, 9.194], [7.765, 2.989, 10.643], [7.873, 10.504, 15.725], [5.295, 6.881, 6.53], [6.414, 1.175, 20.033], [7.979, 1.117, 23.673], [7.651, 9.867, 21.86], [5.098, 6.214, 19.505], [2.41, 10.632, 18.378], [8.683, 7.068, 17.71], [10.42, 1.122, 23.622], [5.122, 9.873, 21.663], [3.215, 6.929, 19.008], [2.084, 5.28, 18.569], [1.288, 4.617, 22.148], [2.728, 4.616, 23.675], [5.169, 8.121, 23.622], [9.125, 6.367, 23.248], [0.646, 6.525, 13.966], [7.979, 4.617, 23.677], [2.402, 2.867, 21.861], [10.378, 3.005, 19.508], [7.858, 8.672, 16.624], [7.591, 2.786, 15.824], [5.512, 3.365, 15.998], [2.021, 9.072, 16.743], [2.729, 1.116, 23.674], [1.07, 3.571, 17.77], [9.151, 1.446, 18.95], [0.476, 6.606, 18.833], [7.651, 2.868, 21.861], [3.873, 6.366, 23.25], [3.874, 9.865, 23.248], [6.538, 4.618, 22.15], [3.885, 1.084, 19.419], [9.16, 6.463, 19.572], [9.897, 10.053, 19.564], [2.401, 9.867, 21.86], [1.061, 1.117, 19.88], [3.822, 4.417, 19.239], [6.034, 8.04, 20.062], [9.062, 4.429, 19.372], [6.869, 9.819, 18.039], [6.251, 4.6, 20.031], [9.638, 9.585, 17.582], [5.367, 6.772, 17.656], [5.018, 2.821, 19.594], [1.288, 1.117, 22.149], [9.125, 2.868, 23.25], [10.42, 4.622, 23.619], [10.374, 2.874, 21.664], [1.935, 6.396, 16.741], [7.98, 8.117, 23.674], [1.289, 8.117, 22.146], [9.124, 9.867, 23.249], [2.729, 8.116, 23.673], [10.373, 9.876, 21.663], [10.372, 6.376, 21.663], [5.488, 9.921, 19.482], [10.478, 8.957, 13.048], [1.129, 9.148, 19.114], [3.64, 7.658, 17.095], [2.401, 6.366, 21.86], [0.417, 7.989, 17.294], [6.538, 8.117, 22.149], [5.296, 1.908, 14.815], [6.538, 1.116, 22.148], [8.979, 8.377, 20.08], [7.651, 6.366, 21.862], [10.42, 8.122, 23.619], [1.215, 4.456, 20.138], [3.874, 2.866, 23.25], [5.124, 2.873, 21.666], [5.169, 4.621, 23.621], [5.17, 1.119, 23.621], [5.122, 6.376, 21.665], [7.093, 7.22, 11.744], [5.688, 4.114, 12.736], [5.748, 6.705, 13.168], [1.314, 3.547, 15.146], [3.462, 3.832, 16.497], [9.025, 4.872, 15.718], [6.504, 7.877, 15.426], [8.624, 7.152, 13.131], [4.079, 9.413, 18.136], [3.42, 10.338, 14.07], [2.285, 5.462, 14.585], [9.706, 8.096, 15.456], [7.598, 1.319, 17.512], [0.118, 0.484, 15.166], [7.347, 1.336, 14.166], [5.85, 2.574, 17.805]]}, "run_times": ["melt and quench of 2 cells with the learned potential PET-MAD, 64 runs (160 atoms): 1,968 to 5,215 s each on 4 vCPUs (AMD EPYC, Intel Xeon).", "r²SCAN relaxation, 125 runs (160 atoms): 128 to 1,288 s each on 16 vCPUs (AMD EPYC, Intel Xeon).", "HSE06 single point, 4 runs (160 atoms): 514 to 918 s each on 16 vCPUs (AMD EPYC, Intel Xeon)."]}